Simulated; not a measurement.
{"formula": "GeI2", "space_group": "P-3m1", "property": "effective masses", "method": {"name": "r²SCAN+rVV10 without spin–orbit coupling or phonons, as the bare bands' conductivity masses, averaged over each edge's carriers at 300 K", "program": "The DFT code and BoltzTraP2 26.3.1", "known_error": "In our tests against HSE06 with spin–orbit coupling, r²SCAN's mean masses were 8% off for the electrons of 12 semiconductors and 13% off for the holes of nine, which were mostly too light."}, "notes": ["A carrier's mass is the harmonic mean over directions.", "The distance to the next band is the least at one k-point, among the states within 0.1 eV of the edge.", "Spin–orbit coupling on its heavy atoms can change the masses markedly.", "Coordinates of k are in the reciprocal axes of the conventional cell.", "The remaining notes are on the crystal's structure and ground state.", "The gap of a halide in r²SCAN+rVV10 is typically 25 to 35% too narrow, by our tests.", "With spin–orbit coupling a gap in r²SCAN+rVV10 is usually too narrow, so it needn't be nearer the real one than the gap without."], "structure": {"cell": {"a": 4.223, "c": 6.895}, "sites": [["Ge", "1a", 0, 0, 0], ["I", "2d", "1/3", "2/3", 0.2534]], "relaxed_in": "r²SCAN+rVV10", "starting_structure": "a calculated one from the Materials Cloud three-dimensional crystals database, as copied in the data set Massive Atomic Diversity"}, "values": {"electron_mass_mₑ": 0.35, "electron_masses_by_direction_mₑ": {"in the ab plane": 0.25, "along c": 1.6}, "electron_density_of_states_mass_mₑ": 0.42, "effective_density_of_conduction_states_at_300_K_per_cm3": 6.9e+18, "conduction_bottom_at": "A", "distance_to_the_next_conduction_band_eV": 0.39, "hole_mass_mₑ": 1.1, "hole_masses_by_direction_mₑ": {"in the ab plane": 1.0, "along c": 1.2}, "hole_density_of_states_mass_mₑ": 5.0, "effective_density_of_valence_states_at_300_K_per_cm3": 2.8e+20, "valence_top_at": "near k = (0.1, 0, 0.42)", "distance_to_the_next_valence_band_eV": 0.88}, "ground_state": {"method": "r²SCAN+rVV10", "program": "dft", "energy_above_hull_meV_per_atom": 0, "magnetic_order": "none"}, "run_times": {"this_property": ["r²SCAN+rVV10 single point with band energies, 7 runs (3 atoms, 144 k-points): from 5 s (bands at 64 k-points) to 9 s (bands at 320 k-points) on 4 vCPUs, summing to 44 s.", "BoltzTraP2, band interpolation and Boltzmann transport (3 atoms, 4 bands, 638 irreducible k-points): 38 s on 4 vCPUs (AMD EPYC).", "Together these used 5.5 vCPU-minutes."]}}